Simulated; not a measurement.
{"formula": "Ba2CrZrO6", "space_group": "I4/mmm", "property": "electric field gradients and quadrupole couplings", "method": {"name": "r²SCAN+U (U = 1 eV on Cr)", "program": "dft", "known_error": "In our tests on 74 crystals, none a known magnet or with a U, 83 quadrupole couplings lay typically 10% from the measured ones, but small ones can be far off, and in four salts with nearly degenerate d orbitals Fe's Mössbauer splittings were mostly 1.6 to 3 times too large."}, "notes": ["The gradients are for atoms at rest. Vzz is the tensor's principal value of largest size. A coupling is the size of eQVzz/h, for the isotope's tabulated quadrupole moment Q (Stone, IAEA, INDC(NDS)-0833, 2021). A site's number counts its element's sites in the structure's order.", "The gradients are those of the magnetic state, whose order, uneven filling of the orbitals or slight distortion can give a site a gradient or an asymmetry that the structure's symmetry forbids. Where it makes a site's atoms differ, the largest is given. An NQR line leaves out the hyperfine field of that order, which would split it.", "The remaining notes are on the crystal's structure and ground state.", "r²SCAN+U can choose the wrong magnetic order, or give one to a crystal that really has none.", "With a U, an order of the d orbitals can distort a crystal far more than it really does."], "caution": "Some of these results are doubtful; see the notes after them.", "values": {"sites": {"Ba": {"Vzz_1e21_V_per_m2": 3.23, "asymmetry": 0.0, "isotope": "137Ba", "quadrupole_coupling_size_MHz": 18.5, "highest_NQR_line_MHz": 9.23}, "Cr": {"Vzz_1e21_V_per_m2": -8.02, "asymmetry": 0.0, "isotope": "53Cr", "quadrupole_coupling_size_MHz": 29.1, "highest_NQR_line_MHz": 14.5}, "Zr": {"Vzz_1e21_V_per_m2": -3.87, "asymmetry": 0.0, "isotope": "91Zr", "quadrupole_coupling_size_MHz": 16.5, "highest_NQR_line_MHz": 4.94}, "O1": {"Vzz_1e21_V_per_m2": 4.38, "asymmetry": 0.0, "Vzz_axis": "along c (along its bonds to Cr and Zr)", "isotope": "17O", "quadrupole_coupling_size_MHz": 2.71, "highest_NQR_line_MHz": 0.814}, "O2": {"Vzz_1e21_V_per_m2": 3.92, "asymmetry": 1.0, "isotope": "17O", "quadrupole_coupling_size_MHz": 2.43, "highest_NQR_line_MHz": 0.642}}}, "structure": {"cell": {"a": 5.701, "c": 8.201}, "sites": [["Ba", "4d", 0, 0.5, 0.25], ["Cr", "2a", 0, 0, 0], ["Zr", "2b", 0, 0, 0.5], ["O", "4e", 0, 0, 0.2454], ["O", "8h", 0.2379, 0.2379, 0]], "relaxed_in": "r²SCAN+U (U = 1 eV on Cr)", "starting_structure": "a calculated one from the Alexandria database"}, "ground_state": {"method": "r²SCAN+U", "program": "dft", "energy_above_hull_meV_per_atom": 46, "magnetic_order": "antiferromagnetic"}, "notes_on_the_results": {"notes": ["By Löwdin's projections, O1's p orbital along the axis of Vzz holds 1.59 electrons, and the two across it 1.70 each on average; O2's p orbital along the axis of Vzz holds 1.59 electrons, and the two across it 1.68 each on average. These counts move charge from anions to cations, so they compare only between sites with like neighbours, and to about 0.03 electron. In our tests an imbalance of under 0.2 electron followed the gradient poorly.", "Where the asymmetry is near 1, Vzz's sign and axis say little.", "The remaining notes are on the crystal's structure and ground state.", "The crystal's structure is within 0.1 Å of space group Fm-3m.", "The crystal's relaxation began in space group Fm-3m with 10 atoms in the primitive cell, and didn't keep that symmetry.", "The pattern of the opposed spins is in doubt, since the order that was lowest in rougher runs seems to lack a change of structure by which the ground state gained.", "Against the structure on which the magnetic orders were first compared, the lowest one's relaxation strains the crystal by up to 1.2% and shifts atoms by up to 0.04 Å.", "The electrons with a U may settle in several states, and this is the lowest that a search found in this cell.", "In our tests on oxides of tetravalent or pentavalent Cr, so narrow a gap in r²SCAN with a U was typically a quarter of HSE06's. So it may be several times too narrow, though the only one that we could set against measurement was too wide."]}, "run_times": {"this_property": ["r²SCAN+U single point with electric field gradients (20 atoms, 200 k-points, spin-polarised): 36 s on 16 vCPUs (AMD EPYC).", "r²SCAN+U single point (20 atoms, 200 k-points, spin-polarised): 42 s on 16 vCPUs (AMD EPYC).", "Together these used 21 vCPU-minutes."]}}